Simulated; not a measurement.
{"formula": "CsTlFe2I8", "space_group": "P-3", "property": "band gap", "method": {"name": "HSE06, without phonons or spin–orbit coupling, but for the values that name the coupling", "program": "dft", "known_error": "In our tests on 44 magnetic insulators of 3d metals, HSE06 missed the measured gap, mostly an edge of absorption, by 0.7 eV on average, and was usually too wide."}, "notes": ["Whether the gap is direct is judged in the zone of the magnetic cell, which is twice as large as the crystal's primitive cell and folds its bands.", "That is with the moments along c, and is only an estimate, since a magnet's band edges may be other states in the two methods.", "The remaining notes are on the crystal's structure and ground state.", "r²SCAN+U+rVV10 can choose the wrong magnetic order, or give one to a crystal that really has none."], "caution": "The crystal's structure or ground state is in some doubt; see the notes after the results.", "values": {"band_gap_eV": 1.96, "gap_type": "indirect", "least_direct_gap_eV": 2.04, "band_gap_with_spin_orbit_eV": 1.85, "sizes_of_the_largest_moments_within_atomic_spheres_μB": {"Fe": 3.87, "I": 0.13}}, "structure": {"cell": {"a": 7.395, "c": 11.052}, "sites": [["Cs", "1a", 0, 0, 0], ["Tl", "1b", 0, 0, 0.5], ["Fe", "2d", "1/3", "2/3", 0.2338], ["I", "2d", "1/3", "2/3", 0.0028], ["I", "6g", -0.0074, 0.3499, 0.3048]], "relaxed_in": "r²SCAN+U+rVV10 (U = 2.5 eV on Fe)", "starting_structure": "a calculated one from the Alexandria database"}, "ground_state": {"method": "r²SCAN+U+rVV10", "program": "dft", "energy_above_hull_meV_per_atom": 58, "band_gap_eV": 1.35, "band_gap_with_spin_orbit_eV": 1.25, "magnetic_order": "antiferromagnetic"}, "notes_on_the_results": {"notes": ["The gap with spin–orbit coupling is HSE06's, less the 0.11 eV that the coupling takes from the gap in r²SCAN+U+rVV10 on this structure.", "The remaining notes are on the crystal's structure and ground state.", "In its magnetic order, a distortion shifts atoms by up to 0.02 Å, which is averaged out in the structure that is given.", "The ground state's band edges weren't searched for again with spin–orbit coupling, so its gap with that may be too wide."]}, "run_times": {"this_property": ["HSE06 single point with band energies (24 atoms, 8 k-points, bands at 6 k-points, spin-polarised): 3.0 min on 32 vCPUs (Intel Xeon)."]}}